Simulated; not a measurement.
{"series": "Loss of Cl from NClₙ as a radical, in the gas", "what_changes": "the number of ligands, n", "about": "These values are gathered from the members' own records, and the series may have further members that aren't given here. A pair of members is compared in the methods that have both. The methods disagree on it if two put it in opposite orders, each by more than any stated margin, and it's otherwise too close to tell if one is within that margin. Signs are counted likewise. A percentage is null where the mean size is within the margin. Agreement between methods doesn't show that they're right.", "quantities": [{"quantity": "the reaction's enthalpy at 298 K, in kJ/mol", "methods_and_checks": ["Single points, in Gaussian bases, on PBE0-D3(BJ) structures, with shared vibrational and spin–orbit terms. CCSD(T) is in a triple-zeta basis, with MP2's correction to quadruple zeta. A member may never have been made. The check that follows covers only the members that are marked as within it. On 36 measured main-group bond enthalpies (nearly all to H, halogens or alkyls, and none of them to Ga or In), ωB97M-V is off by a mean of 10 kJ/mol (3.1%), and passes the marks that were set beforehand."], "members": [{"member": "NCl3", "ωB97M-V": 146.8, "PBE0-D3(BJ)": 135.3, "r²SCAN-D4": 129.8, "ωB97M(2)": 146.4, "CCSD(T)": 143.5}, {"member": "NCl2", "ωB97M-V": 193.1, "PBE0-D3(BJ)": 196.3, "r²SCAN-D4": 195.7, "ωB97M(2)": 187.0, "CCSD(T)": 183.7}, {"member": "NCl", "note": "ωB97M-V's reaction energy is 26 kJ/mol above CCSD(T)'s 257 (both electronic), so the main value is unsure.", "ωB97M-V": 277.6, "PBE0-D3(BJ)": 293.7, "r²SCAN-D4": 294.8, "ωB97M(2)": 259.3, "CCSD(T)": 251.8}], "agreement": {"margin": 4.0, "all methods": {"on_each_member's_sign": {"agree": 3, "disagree": 0}, "on_each_pair's_order": {"agree": 3, "disagree": 0}}, "PBE0-D3(BJ) against ωB97M-V": {"on_each_member's_sign": {"agree": 3, "disagree": 0}, "on_each_pair's_order": {"agree": 3, "disagree": 0}, "mean_difference": 2.6, "mean_absolute_difference_as_percent_of_the_mean_size": 5.0, "mean_absolute_difference_in_changes_between_members_as_percent_of_their_mean_size": 21.1}, "r²SCAN-D4 against ωB97M-V": {"on_each_member's_sign": {"agree": 3, "disagree": 0}, "on_each_pair's_order": {"agree": 3, "disagree": 0}, "mean_difference": 0.933, "mean_absolute_difference_as_percent_of_the_mean_size": 6.0, "mean_absolute_difference_in_changes_between_members_as_percent_of_their_mean_size": 26.1}, "ωB97M(2) against ωB97M-V": {"on_each_member's_sign": {"agree": 3, "disagree": 0}, "on_each_pair's_order": {"agree": 3, "disagree": 0}, "mean_difference": -8.27, "mean_absolute_difference_as_percent_of_the_mean_size": 4.0, "mean_absolute_difference_in_changes_between_members_as_percent_of_their_mean_size": 13.7}, "CCSD(T) against ωB97M-V": {"on_each_member's_sign": {"agree": 3, "disagree": 0}, "on_each_pair's_order": {"agree": 3, "disagree": 0}, "mean_difference": -12.8, "mean_absolute_difference_as_percent_of_the_mean_size": 6.2, "mean_absolute_difference_in_changes_between_members_as_percent_of_their_mean_size": 17.2}}}, {"quantity": "the length of the bond that breaks, in Å", "methods_and_checks": ["Relaxed in PBE0-D3(BJ), in the DFT code. On 33 measured gas-phase bond lengths, PBE0-D3(BJ) is off by a mean of 0.009 Å (0.5%), and passes the marks that were set beforehand."], "members": [{"member": "NCl3", "PBE0-D3(BJ)": 1.745}, {"member": "NCl2", "PBE0-D3(BJ)": 1.685}, {"member": "NCl", "PBE0-D3(BJ)": 1.604}]}]}